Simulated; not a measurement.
{"material": "amorphous SiO₂/largely crystalline HfO₂ with an oxide layer of 50% La and 50% Sr", "family": "dipole layers between amorphous silica and largely crystalline hafnia", "design": {"dopant": "La", "codopant": "Sr", "share": 50}, "added_cations_1e14_per_cm2": {"La": 3.63, "Sr": 3.63}, "method": "Learned potentials made this structure. NEP89 quenched the two films, and PET-MAD relaxed them, and then, with every mass set to 25 u, melted the middle of the stack at 5000 K, held it at 3200 K for 4.5 ps, cooled it to 1400 K in 9 ps and then to 100 K, and relaxed it. r²SCAN at 500 eV (PAW, Γ point, dipole correction) then relaxed it for up to 12 steps, towards 0.12 eV/Å. Atoms tagged 0 stayed where the potentials put them, and those tagged 2 moved as one body. The undoped stacks' and crystalline oxides' values were calculated beforehand in the DFT code, with the same PAW files. A threshold shift is the vacuum step of a blank, which is the same stack with a layer of HfO₂, less this stack's.", "check_against_measurements": "This method missed its check: for six elements, differences between mean shifts were 0.32 V off, where 0.25 was allowed and predicting no change gives 0.44. That supports a large change's direction, and not its size. The other quantities are unchecked. Measured with Sr alone, in other stacks: the most negative of five caps of unknown dose (Kirsch et al., Applied Physics Letters, 2008), whose shifts were 0.25 to 0.6 V in size (Sivasubramani et al., VLSI Symposium 2007).", "limits": "There is no silicon channel, gate metal or fixed charge, and the layer was put at the interface by hand. The potentials have no explicit long-range electrostatics. PET-MAD's energies favour large dipoles more than r²SCAN's do, so it probably exaggerates differences between layers. The slab's free faces can set its gap. The melt's height is fixed by an assumed volume for each oxide, which the added thickness mostly repeats.", "note": "This is one small glass. Its step scatters from glass to glass by 0.6 to 1.2 V, depending on the layer, so only the mean of many is a prediction. A state's shares are as the DFT code divides it among the atoms, and another division would give other shares.", "zero_of_the_shifts": "The blank only adds HfO₂ to HfO₂, which should shift nothing, yet its vacuum step lies 0.26 ± 0.05 V from that of the stack with no layer, for an unknown cause. So the zero of these shifts is unsure by about that much, and those from the blank were mostly more negative than the measured ones.", "threshold_shift_of_all_cells_V": {"mean": -0.976, "standard_error": 0.083, "cells": 127, "mean_from_the_stack_with_no_layer": -0.716}, "r2SCAN": {"vacuum_step_hafnia_less_silica_eV": -1.511, "slab_gap_eV": 3.757, "highest_filled_state_shares": {"O": 0.92, "Si": 0.04, "Hf": 0.0, "La": 0.0, "Sr": 0.03}, "lowest_empty_state_shares": {"O": 0.39, "Si": 0.0, "Hf": 0.61, "La": 0.0, "Sr": 0.0}, "threshold_shift_V": 0.408, "largest_force_left_eV_per_angstrom": 0.084, "dopants": {"La": {"effective_coordination_number": 5.66, "oxygen_bond_angstrom": 2.466, "share_of_its_oxygens_on_Si": 0.41, "share_of_its_oxygens_on_Hf": 0.73}, "Sr": {"effective_coordination_number": 5.61, "oxygen_bond_angstrom": 2.557, "share_of_its_oxygens_on_Si": 0.61, "share_of_its_oxygens_on_Hf": 0.52}}, "Si_O_Si_bridges": 41, "oxygens_on_one_Si": 14, "O_O_bonds": 0}, "structure_from_the_learned_potentials": {"cell_angstrom": [10.5, 10.5, 29.0], "elements": "O Si O Si O O Si Si O Si O Si O O O O Si O O O O Si Si O O O Si O O O O O Si O O O O Si O O O O Si O O Si Si Si O O O Si O O Si O O O O O O Si Si O O O O O Si Si Si Si O O O O O Hf O Hf O Hf O O O O Hf O O O Hf O O O Hf Hf O O O O O Hf O O O Hf O O O O O Hf Hf Hf Hf Hf Hf O O Hf O O O O Hf Hf O Hf O O Hf O Hf O O O O Hf Hf Hf O O O O O La O La O O O La Sr Sr O Sr O Sr O O La O", "tags": "110001111000001110101000011001101010100010010100000011001001111111111100121211121111221212211211111221221222122112122122212212122222111122121211111111111111111111", "positions_angstrom": [[4.013, 3.256, 14.613], [8.624, 2.285, 10.318], [5.775, 4.204, 5.391], [0.482, 7.724, 6.034], [7.397, 4.171, 7.401], [4.544, 1.35, 10.063], [5.414, 10.498, 10.4], [5.495, 6.659, 12.565], [8.352, 1.817, 11.823], [7.151, 4.893, 5.954], [1.87, 5.605, 8.27], [2.647, 4.184, 8.28], [4.549, 8.046, 6.292], [10.038, 4.964, 7.266], [7.225, 2.549, 9.51], [7.468, 5.317, 9.85], [6.405, 6.52, 9.664], [0.224, 9.252, 5.49], [7.474, 7.804, 9.742], [6.677, 8.81, 7.405], [9.466, 3.651, 10.309], [1.114, 0.074, 5.943], [10.056, 5.0, 5.635], [2.691, 8.866, 8.195], [0.391, 0.531, 7.311], [4.405, 7.581, 13.315], [8.558, 6.721, 13.089], [0.072, 7.45, 7.61], [1.223, 1.496, 5.161], [10.082, 6.041, 9.75], [7.006, 7.319, 12.868], [8.544, 4.627, 5.13], [2.94, 8.75, 9.83], [0.797, 4.043, 5.154], [0.485, 0.232, 12.729], [3.434, 2.932, 5.446], [6.842, 10.313, 9.558], [5.918, 7.465, 6.923], [4.088, 4.281, 7.545], [10.306, 6.548, 5.152], [6.446, 2.918, 14.001], [8.363, 1.619, 7.496], [0.286, 5.98, 8.29], [3.003, 3.577, 9.76], [2.669, 10.062, 5.996], [8.943, 5.16, 10.501], [9.507, 0.617, 8.118], [7.537, 9.067, 8.751], [5.611, 6.534, 8.216], [2.092, 7.518, 5.982], [8.942, 9.605, 8.223], [4.738, 3.371, 6.348], [2.902, 10.336, 13.32], [9.599, 1.132, 9.672], [7.131, 2.637, 7.885], [1.788, 3.089, 7.408], [9.66, 7.792, 12.709], [5.706, 2.26, 7.119], [6.842, 6.506, 5.986], [8.806, 5.421, 12.097], [4.518, 9.213, 9.982], [1.96, 0.344, 12.064], [5.042, 3.616, 13.444], [5.421, 6.53, 10.939], [2.379, 1.843, 11.59], [2.556, 7.39, 10.515], [5.916, 10.455, 11.913], [2.067, 9.878, 10.733], [0.95, 8.1, 16.086], [3.646, 2.501, 10.81], [1.808, 2.898, 5.77], [3.081, 8.616, 6.63], [3.189, 5.504, 17.902], [2.052, 8.99, 23.866], [9.399, 2.415, 19.045], [5.553, 8.988, 23.862], [1.994, 7.767, 19.834], [0.327, 6.516, 19.596], [0.182, 4.939, 18.185], [3.803, 2.591, 23.428], [2.337, 8.982, 16.323], [3.686, 1.396, 19.714], [5.594, 5.058, 16.169], [5.577, 5.889, 20.106], [3.806, 4.06, 22.037], [7.305, 4.059, 22.046], [8.169, 1.931, 13.785], [2.061, 6.547, 23.81], [7.831, 6.183, 18.013], [0.302, 4.063, 22.049], [7.302, 2.586, 23.432], [0.572, 0.0, 18.115], [5.552, 0.612, 20.173], [9.052, 6.546, 23.817], [3.683, 6.483, 19.596], [0.3, 1.179, 19.736], [2.105, 0.013, 20.206], [6.772, 8.58, 18.979], [2.035, 5.26, 20.197], [2.056, 3.739, 23.858], [7.307, 1.334, 21.846], [5.532, 9.482, 17.589], [3.811, 6.588, 21.852], [0.295, 1.337, 21.851], [3.768, 0.063, 18.226], [5.555, 5.178, 22.334], [0.3, 9.309, 22.052], [7.306, 6.587, 21.855], [6.922, 3.145, 18.849], [3.801, 9.308, 22.045], [9.051, 3.738, 23.866], [8.631, 4.182, 18.443], [2.072, 3.866, 18.239], [3.804, 7.84, 23.439], [2.246, 9.208, 18.451], [0.302, 7.842, 23.445], [9.053, 5.179, 22.342], [1.817, 2.504, 19.721], [5.554, 1.295, 23.798], [7.303, 7.839, 23.442], [3.802, 1.334, 21.846], [9.016, 0.135, 20.17], [7.305, 9.306, 22.048], [5.554, 6.544, 23.811], [7.198, 6.056, 16.132], [0.301, 2.591, 23.436], [3.977, 2.875, 18.416], [5.554, 10.422, 22.329], [0.305, 6.589, 21.86], [9.051, 8.99, 23.87], [2.051, 10.426, 22.335], [5.55, 3.736, 23.858], [7.393, 6.945, 19.825], [1.552, 2.932, 16.6], [7.166, 0.378, 17.904], [8.984, 5.329, 20.203], [2.051, 1.299, 23.803], [9.051, 10.426, 22.336], [7.377, 1.375, 19.623], [2.056, 5.179, 22.336], [5.226, 0.273, 16.028], [9.049, 1.296, 23.809], [9.299, 7.845, 19.703], [8.275, 4.205, 16.485], [1.309, 6.836, 15.148], [1.087, 0.805, 15.146], [7.733, 0.12, 14.061], [5.387, 2.745, 16.534], [5.417, 5.208, 13.277], [0.589, 7.707, 17.676], [4.605, 3.176, 11.935], [5.315, 9.804, 13.985], [3.824, 6.673, 15.875], [1.678, 7.825, 12.635], [4.081, 8.046, 18.302], [8.684, 9.798, 11.887], [6.172, 7.985, 16.235], [0.005, 4.551, 15.487], [9.907, 2.284, 14.65], [10.334, 9.2, 15.666], [9.008, 9.264, 17.881], [8.579, 6.176, 14.62]]}, "structure_after_r2SCAN": {"cell_angstrom": [10.5, 10.5, 29.0], "elements": "O Si O Si O O Si Si O Si O Si O O O O Si O O O O Si Si O O O Si O O O O O Si O O O O Si O O O O Si O O Si Si Si O O O Si O O Si O O O O O O Si Si O O O O O Si Si Si Si O O O O O Hf O Hf O Hf O O O O Hf O O O Hf O O O Hf Hf O O O O O Hf O O O Hf O O O O O Hf Hf Hf Hf Hf Hf O O Hf O O O O Hf Hf O Hf O O Hf O Hf O O O O Hf Hf Hf O O O O O La O La O O O La Sr Sr O Sr O Sr O O La O", "tags": "110001111000001110101000011001101010100010010100000011001001111111111100121211121111221212211211111221221222122112122122212212122222111122121211111111111111111111", "positions_angstrom": [[3.745, 3.784, 14.381], [8.606, 2.288, 10.335], [5.775, 4.204, 5.391], [0.482, 7.724, 6.034], [7.397, 4.171, 7.401], [4.564, 1.385, 10.02], [5.424, 10.529, 10.369], [5.576, 6.604, 12.484], [8.29, 1.882, 11.852], [7.151, 4.893, 5.954], [1.87, 5.605, 8.27], [2.647, 4.184, 8.28], [4.549, 8.046, 6.292], [10.038, 4.964, 7.266], [7.218, 2.557, 9.509], [7.512, 5.305, 9.772], [6.438, 6.494, 9.626], [0.224, 9.252, 5.49], [7.471, 7.798, 9.729], [6.677, 8.81, 7.405], [9.485, 3.632, 10.282], [1.114, 0.074, 5.943], [10.056, 5.0, 5.635], [2.691, 8.866, 8.195], [0.391, 0.531, 7.311], [4.388, 7.394, 13.212], [8.576, 6.754, 12.979], [0.072, 7.45, 7.61], [1.223, 1.496, 5.161], [10.11, 6.037, 9.755], [7.027, 7.382, 12.752], [8.544, 4.627, 5.13], [2.981, 8.743, 9.8], [0.797, 4.043, 5.154], [0.497, 0.175, 12.617], [3.434, 2.932, 5.446], [6.848, 10.328, 9.53], [5.918, 7.465, 6.923], [4.088, 4.281, 7.545], [10.306, 6.548, 5.152], [6.061, 2.692, 13.961], [8.363, 1.619, 7.496], [0.286, 5.98, 8.29], [2.936, 3.558, 9.745], [2.669, 10.062, 5.996], [8.963, 5.141, 10.462], [9.507, 0.617, 8.118], [7.537, 9.067, 8.751], [5.611, 6.534, 8.216], [2.092, 7.518, 5.982], [8.942, 9.605, 8.223], [4.738, 3.371, 6.348], [2.91, 10.195, 13.22], [9.564, 1.116, 9.689], [7.131, 2.637, 7.885], [1.788, 3.089, 7.408], [9.658, 7.807, 12.522], [5.706, 2.26, 7.119], [6.842, 6.506, 5.986], [8.793, 5.411, 12.047], [4.548, 9.23, 9.957], [1.991, 0.287, 12.003], [4.94, 3.718, 13.334], [5.442, 6.433, 10.883], [2.443, 1.801, 11.603], [2.625, 7.364, 10.453], [5.924, 10.514, 11.876], [2.08, 9.868, 10.646], [0.694, 7.783, 15.72], [3.638, 2.508, 10.767], [1.808, 2.898, 5.77], [3.081, 8.616, 6.63], [2.911, 5.24, 17.51], [1.791, 8.646, 23.446], [9.133, 2.099, 18.603], [5.291, 8.644, 23.442], [1.725, 7.434, 19.458], [0.06, 6.207, 19.187], [-0.065, 4.606, 17.767], [3.542, 2.247, 23.008], [2.076, 8.658, 15.968], [3.391, 1.085, 19.328], [5.412, 4.962, 16.156], [5.331, 5.553, 19.686], [3.544, 3.716, 21.617], [7.043, 3.715, 21.626], [7.958, 1.925, 13.811], [1.8, 6.203, 23.39], [7.744, 5.966, 17.575], [0.041, 3.719, 21.629], [7.041, 2.242, 23.012], [0.314, -0.294, 17.674], [5.298, 0.246, 19.663], [8.791, 6.202, 23.397], [3.442, 6.188, 19.189], [0.022, 0.846, 19.308], [1.81, -0.327, 19.807], [6.524, 8.263, 18.666], [1.782, 4.928, 19.792], [1.795, 3.395, 23.438], [7.045, 0.99, 21.426], [5.284, 9.305, 17.369], [3.55, 6.244, 21.432], [0.034, 0.993, 21.431], [3.413, -0.188, 17.814], [5.294, 4.834, 21.914], [0.039, 8.965, 21.632], [7.044, 6.243, 21.435], [6.683, 2.857, 18.416], [3.54, 8.964, 21.625], [8.789, 3.394, 23.446], [8.402, 3.874, 17.965], [1.832, 3.591, 17.929], [3.543, 7.496, 23.019], [1.979, 8.879, 18.076], [0.041, 7.498, 23.026], [8.791, 4.834, 21.922], [1.529, 2.169, 19.342], [5.293, 0.95, 23.378], [7.042, 7.495, 23.022], [3.54, 0.99, 21.426], [8.769, -0.177, 19.775], [7.044, 8.962, 21.628], [5.293, 6.2, 23.392], [6.976, 5.942, 15.776], [0.04, 2.246, 23.016], [3.741, 2.664, 18.206], [5.292, 10.078, 21.909], [0.043, 6.245, 21.44], [8.789, 8.646, 23.45], [1.79, 10.082, 21.915], [5.289, 3.392, 23.439], [7.15, 6.608, 19.418], [1.446, 2.628, 16.273], [7.03, 0.062, 17.548], [8.711, 4.974, 19.771], [1.79, 0.954, 23.383], [8.79, 10.082, 21.916], [7.17, 1.081, 19.219], [1.794, 4.835, 21.916], [5.025, 0.147, 15.852], [8.788, 0.952, 23.389], [9.055, 7.521, 19.349], [7.991, 3.904, 15.998], [1.094, 6.551, 14.76], [0.891, 0.568, 15.046], [7.673, 0.092, 14.038], [5.139, 2.687, 16.341], [5.764, 5.171, 13.252], [0.334, 7.354, 17.299], [4.563, 3.35, 11.803], [5.294, 9.642, 13.868], [3.557, 6.258, 15.418], [1.632, 7.776, 12.484], [3.847, 7.811, 18.009], [8.707, 9.859, 11.859], [6.082, 7.887, 15.956], [-0.108, 4.355, 15.137], [9.767, 2.11, 14.513], [10.062, 8.863, 15.32], [8.72, 8.885, 17.439], [8.577, 6.195, 14.495]]}, "run_times": ["melt and quench of 2 cells with the learned potential PET-MAD, 64 runs (162 atoms): 2,197 to 5,242 s each on 4 vCPUs (AMD EPYC, Intel Xeon).", "r²SCAN relaxation, 128 runs (162 atoms): 117 to 1,333 s each on 16 vCPUs (AMD EPYC, Intel Xeon).", "HSE06 single point, 4 runs (162 atoms): 443 to 691 s each on 16 vCPUs (AMD EPYC)."]}